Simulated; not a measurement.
{"formula": "ZnPt(CN)6", "space_group": "Fm-3m", "property": "band gap", "method": {"name": "HSE06, without phonons or spin–orbit coupling, but for the values that name the coupling", "program": "dft", "known_error": "In our tests on nine compounds of Pd, Pt or Ir without moments, none an oxide, fluoride or chloride, HSE06 missed the measured gap by 0.3 eV on average, either way."}, "notes": ["The change that spin–orbit coupling makes to the gap is from HSE06 made self-consistent with it."], "structure": {"cell": {"a": 10.569}, "sites": [["Zn", "4a", 0, 0, 0], ["Pt", "4b", 0.5, 0.5, 0.5], ["C", "24e", 0.3099, 0, 0], ["N", "24e", 0.201, 0, 0]], "relaxed_in": "r²SCAN", "starting_structure": "a calculated one from the Materials Cloud three-dimensional crystals database, as copied in the data set Massive Atomic Diversity"}, "values": {"band_gap_eV": 7.06, "gap_type": "indirect", "valence_top_at": "L", "conduction_bottom_at": "X", "least_direct_gap_eV": 7.14, "least_direct_gap_at": "X", "band_gap_with_spin_orbit_eV": 7.02, "gap_type_with_spin_orbit": "direct, or nearly so", "least_direct_gap_with_spin_orbit_eV": 7.02}, "ground_state": {"method": "r²SCAN", "program": "dft", "energy_above_hull_meV_per_atom": 391, "band_gap_eV": 5.44, "band_gap_with_spin_orbit_eV": 5.43, "magnetic_order": "none"}, "run_times": {"this_property": ["HSE06 single point with band energies, 2 runs (14 atoms, 16 k-points): 13 s (bands at 3 k-points) and 14 s (bands at 1 k-point) on 16 vCPUs (AMD EPYC).", "HSE06+SOC single point with band energies (14 atoms, 16 k-points, bands at 1 k-point): 59 s on 16 vCPUs (AMD EPYC).", "Together these used 23 vCPU-minutes."]}}